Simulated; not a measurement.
{"formula": "C26H22N6S8", "space_group": "P-1", "property": "band gap", "method": {"name": "HSE06, without phonons or spin–orbit coupling", "program": "dft", "known_error": "In our tests HSE06 closed several narrow gaps, of up to 0.3 eV, and an optical one of 0.75 eV. A zero can also be false where the real crystal has a lower symmetry."}, "notes": ["The calculation keeps the crystal's symmetry, so it could miss a gap that needs orbitals or charges to order, or atoms to pair."], "caution": "The crystal's structure or ground state is in some doubt; see the notes after the results.", "values": {"band_gap_eV": 0.0}, "structure": {"cell": {"a": 7.179, "b": 8.407, "c": 12.32, "alpha": 100.69, "beta": 99.28, "gamma": 90.77}, "sites": [["C", "2i", 0.0326, 0.0609, 0.0455], ["C", "2i", 0.1159, 0.3368, 0.1789], ["C", "2i", 0.1415, 0.5162, 0.2134], ["C", "2i", 0.1615, 0.2246, 0.2435], ["C", "2i", 0.1914, 0.8509, 0.5381], ["C", "2i", 0.2147, 0.6292, 0.6318], ["C", "2i", 0.2443, 0.2557, 0.3651], ["C", "2i", 0.2409, 0.7979, 0.6405], ["C", "2i", 0.2904, 0.1645, 0.6926], ["C", "2i", 0.3139, 0.8933, 0.7452], ["C", "2i", 0.4132, 0.1166, 0.884], ["C", "2i", 0.4595, 0.9899, 0.9436], ["C", "2i", 0.4597, 0.1817, 0.6358], ["H", "2i", 0.0113, 0.5754, 0.1878], ["H", "2i", 0.2107, 0.1547, 0.4039], ["H", "2i", 0.1801, 0.5517, 0.3039], ["H", "2i", 0.1623, 0.1186, 0.6346], ["H", "2i", 0.1898, 0.365, 0.4094], ["H", "2i", 0.2529, 0.5609, 0.174], ["H", "2i", 0.2604, 0.2803, 0.741], ["H", "2i", 0.3983, 0.2715, 0.3769], ["H", "2i", 0.4146, 0.7784, 0.3021], ["H", "2i", 0.4337, 0.2716, 0.5825], ["H", "2i", 0.4889, 0.0672, 0.5848], ["N", "2i", 0.1519, 0.8835, 0.45], ["N", "2i", 0.1876, 0.4901, 0.6204], ["N", "2i", 0.3329, 0.0557, 0.7728], ["S", "2i", 0.0257, 0.2635, 0.039], ["S", "2i", 0.1243, 0.0226, 0.1764], ["S", "2i", 0.3987, 0.7995, 0.858], ["S", "2i", 0.437, 0.3143, 0.9383]], "relaxed_in": "r²SCAN+rVV10", "starting_structure": "a measured one from the Crystallography Open Database"}, "ground_state": {"method": "r²SCAN+rVV10", "program": "dft", "energy_above_hull_meV_per_atom": 279, "band_gap_eV": 0.0, "magnetic_order": "none"}, "notes_on_the_results": {"notes": ["The bands touch, cross or nearly do, so any gap is under 0.05 eV.", "The band edges aren't followed once the gap has closed, so how far the bands overlap or have crossed is unknown.", "The remaining notes are on the crystal's structure and ground state.", "Its volume ends 5% smaller than in the measured structure from which it began. The calculation leaves out thermal and zero-point expansion.", "The ground state's bands, in r²SCAN+rVV10, touch or overlap only slightly, and that functional can close a real gap."]}, "run_times": {"this_property": ["HSE06 single point with band energies (62 atoms, 12 k-points, bands at 10 k-points): 31 s on 32 vCPUs (AMD EPYC)."]}}